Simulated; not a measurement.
{"formula": "Ca5(BO3)3F", "space_group": "Cm", "property": "band gap under pressure", "method": {"name": "r²SCAN, from cells of slightly less and more volume with the shape and atoms relaxed, at 0 K", "program": "dft", "known_error": "In our tests of r²SCAN on nine mostly stiff crystals without moments, the gap's dE/d ln V was on average 1.0 eV from the measured one and its dE/dP 7 meV per GPa, though a soft crystal's error per GPa can be many times that."}, "notes": ["The remaining notes are on the crystal's structure and ground state.", "The gap in r²SCAN is typically 20 to 30% too narrow, by our tests."], "values": {"gap_slope_with_pressure_meV_per_GPa": 56.9, "gap_slope_with_log_volume_eV": -5.47, "least_direct_gap_slope_with_log_volume_eV": -5.47, "hydrostatic_bulk_modulus_GPa": 96.0}, "structure": {"cell": {"a": 8.122, "b": 16.041, "c": 3.534, "beta": 100.77}, "sites": [["Ca", "2a", 0, 0, 0], ["Ca", "4b", 0.112, 0.3824, 0.2933], ["Ca", "4b", 0.235, 0.1783, 0.6357], ["B", "2a", 0.3542, 0, 0.6758], ["B", "4b", 0.4194, 0.304, 0.0495], ["O", "2a", 0.1822, 0, 0.5869], ["O", "4b", 0.0569, 0.1453, 0.06], ["O", "4b", 0.2639, 0.3272, 0.8476], ["O", "4b", 0.4321, 0.2282, 0.2368], ["O", "4b", 0.4413, 0.0742, 0.7212], ["F", "2a", 0.7952, 0, 0.3928]], "relaxed_in": "r²SCAN", "starting_structure": "a measured one from the Crystallography Open Database"}, "ground_state": {"method": "r²SCAN", "program": "dft", "energy_above_hull_meV_per_atom": 4, "band_gap_eV": 4.91, "magnetic_order": "none"}, "notes_on_the_results": {"notes": ["With 2% less and more volume (steps of 0.02 in ln V), and the shape and atoms relaxed, the pressure changes by +2.01 and −1.84 GPa, which is a bulk modulus of 96.0 GPa. Each 1% of volume changes a by 0.27%, b by 0.34% and c by 0.39%, and the angles too.", "The r²SCAN gap changes by +110 meV when squeezed and by −108 meV when stretched, so dE/d ln V is −5.47 eV and dE/dP is 56.9 meV per GPa.", "The gap stays direct, so the least direct gap has nearly the same slope."]}, "run_times": {"this_property": ["r²SCAN relaxation in a fixed cell, 7 runs (18 atoms, 192 k-points): from 12 s (1 step) to 32 s (3 steps) on 16 vCPUs (AMD EPYC), summing to 2.9 min.", "r²SCAN single point with band energies, 3 runs (18 atoms, 48 k-points): from 10 s to 12 s (both of those: bands at 64 k-points) on 16 vCPUs (AMD EPYC), summing to 34 s.", "Together these used 55 vCPU-minutes."]}}